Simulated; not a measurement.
{"title": "Later ligand exchange, on amorphous SiO₂ with 4.1 OH per nm²: first SiH₂(NHtBu)₂ binds at O–H and loses NHtBu as tBuNH₂; and in this step the grafted group loses NHtBu as tBuNH₂ to another O–H", "sort": "later ligand exchange", "process": "Steps of this sort occur in a precursor's half-cycle of atomic layer deposition. These molecules and this surface are one of many combinations that were calculated for comparison, and need not be a working process.", "equation": "O–H* + O–SiH₂(NHtBu)* → (O)₂SiH₂* + tBuNH₂", "notation": "A star marks what is bound to the surface. The atoms before a grafted atom count the surface's hydrogens that its ligands have taken, and it may be bonded to more. NHtBu is tert-butylamido.", "surface": "amorphous SiO₂ with 4.1 OH per nm², carrying the product of O–H* + SiH₂(NHtBu)₂ → O–SiH₂(NHtBu)* + tBuNH₂. Its Si atom is bonded to one O of the face's own", "molecules": ["SiH₂(NHtBu)₂, bis(tert-butylamino)silane (BTBAS)", "tBuNH₂, tert-butylamine"], "series": [{"series": "on several surfaces: first SiH₂(NHtBu)₂ binds at X–H and loses NHtBu as tBuNH₂; and in this step the grafted group loses NHtBu as tBuNH₂ to another X–H", "what_changes": "the surface", "here": "amorphous SiO₂ with 4.1 OH per nm²"}, {"series": "on amorphous SiO₂ with 4.1 OH per nm²: first SiH₂L₂ binds at O–H and loses L as HL; and in this step the grafted group loses L as HL to another O–H", "what_changes": "the ligand L", "here": "NHtBu"}, {"series": "on amorphous SiO₂ with 4.1 OH per nm²: SiH₂(NHtBu)₂ loses one NHtBu after another, the first as it arrives from the gas", "what_changes": "the number of ligands already lost", "here": 1}], "method": {"slab": "The slab was cut from a glass that the learned potential PET-MAD-S 1.6 quenched from the melt, and that r²SCAN+rVV10 relaxed to zero stress. Its lower part is held, and the cut bonds there are capped with H or OH. That potential chose which silanols to condense, and annealed the top, and r²SCAN+rVV10 then chose among several forms. This is one patch of 1.5 nm² of one glass, whose sites differ from each other and from other patches'. It has strained small rings, and hollows about 5 Å deep. The first exchange was kept to silanols with another Si's within 3.2 Å, so that a second is in reach. For this record DFT relaxed all but the 34 held atoms of the slab's 118 (Si₃₀C₄H₂₃NO₆₀), in a periodic cell of 12.05 by 12.04 Å at 91° (1.45 nm²) that is 27.5 Å high.", "dft": "Plane-wave PAW DFT in our DFT code, with a cutoff of 540 eV (around which the plane waves fade out), the Γ point alone, Gaussian smearing of 0.01 eV and a dipole correction. Each gas is one molecule in a box, at the same cutoff. Structures were converged on r²SCAN+rVV10's own forces, to 0.03 eV/Å unless a doubt says otherwise, by our optimiser, in which a learned potential only chooses the next point. Each energy is then a single point with a search for lower electronic states, magnetic ones included. The values in HSE06-D3(BJ), rev-vdW-DF2, RPBE and ωB97M-V are such single points on r²SCAN+rVV10's structures, and not those methods' own minima or saddles. RPBE has no dispersion term, so can put a state that dispersion binds, as it does a large adsorbed molecule, far too high.", "search": "Paths were searched with the potential PET-MAD (PET-MAD-S 1.6, learned from r²SCAN without spin), with D3(BJ) added. From 2 choices of reacting atoms it relaxed 224 poses with the bonds half made, tried to climb from 32 of them to saddles, and drove the bonds from 20 other starts, and found 51 paths, repeats included. A second learned potential made 181 further searches for saddles. 6 of the lowest paths were then tried in DFT. The record gives one that runs downhill from the gas if there is one, and otherwise the lowest, preferring those without side reactions. Each saddle has a negative curvature in DFT, and was followed down on both sides. A lower path, or another reaction altogether, may exist.", "clusters": "A value “on a cluster” is the slab's in ωB97M-V, plus the named method's less ωB97M-V's on C4H17NO2Si2, which is cut from each structure around the reacting atoms, with H on its 4 cut bonds. A gas is its own cluster. Those runs are our DFT code's, all-electron and scalar-relativistic, with the functionals in x2c-TZVPPall with added diffuse functions, and with no counterpoise correction. CCSD(T) is on restricted Hartree–Fock orbitals, with a frozen core and frozen natural orbitals, in x2c-TZVPPall, and MP2 adds the step to x2c-QZVPPall with diffuse functions, without extrapolating. Whatever the cluster leaves out, such as most of a molecule's binding by dispersion, stays the hybrid's. As a test of the cut, the change from r²SCAN+rVV10 to ωB97M-V in the barrier differs by 0.03 eV between cluster and slab, or 6% of that value.", "zero_point_terms": "They are harmonic, from the vibrations of 10 atoms at and around the reacting bonds, with all the others held. Each is for r²SCAN+rVV10's own states, and needn't suit a method whose value is between others. None is given for a value whose free molecule isn't wholly among those atoms.", "warnings": "The optimiser's points go through the program's interface for dynamics, which can warn of a trajectory's energy whenever the search jumps to an unrelated structure. A real change of electronic state at a given structure shows against its single point, and is then listed as a doubt."}, "known_errors": ["This sort of step missed our check against measurements. Against 4 measured apparent activation energies, of silanes with silica's OH and of water with Al–CH₃, with zero-point terms added, r²SCAN+rVV10 was off by 0.27 eV on average (31% of their mean size), and too low in 2. On the same structures the error was 0.26 eV (30%) in HSE06-D3(BJ), 0.28 eV (33%) in rev-vdW-DF2, 0.48 eV (56%) in RPBE. Of 5 differences over 0.3 eV between those cases, r²SCAN+rVV10 had the right sign in 3, and was off by 0.45 eV (55%) on average. One reference was measured in supercritical CO₂, and one is our slope through two measured rates. No barrier of a metal precursor, or on a nitride, was checked. As a rough test of energies, one molecule's ligand exchanges in r²SCAN+rVV10 released this share of a whole cycle's measured heat, which includes the film's condensation: 72% for Al₂O₃.", "In 97 random steps of this kind, searched with one potential, a second search with twice the tries found a path more than 0.1 eV lower, or one with no barrier, in 16, where barriers averaged 0.9 eV. Three slower ones hadn't ended, and neither search can find a mechanism that wasn't among its routes.", "On our structures, mostly of non-metals, VASP's single points repeated 133 of r²SCAN+rVV10's barriers to 0.008 eV on average (1% of their mean size), and 159 reaction energies to 0.012 eV (1%). A finer k-mesh moved such values by under 0.01 eV on average (under 1%), and by 0.17 eV at most.", "Energies are electronic ones, extrapolated to no smearing, with no zero-point, thermal or entropy terms and no spin–orbit coupling. They hold for this slab and coverage, and the slab's size wasn't varied for this case."], "doubts": ["Some of these results are doubtful; see the notes after them."], "reacting_bonds": {"site_and_mechanism": "at an OH bonded to one Si, with that group's own hydrogen", "bonds_to_form": ["H93–N108", "Si101–O92"], "bonds_to_break": ["O92–H93"], "bonds_free_to_break_or_stay": ["Si101–N108"]}, "outcome": "One saddle was found on the path. The path's largest rise is from the path's start to the products apart.", "values": [{"quantity": "barrier", "definition": "The energy of the saddle less that of the path's start. In RPBE, another of the path's saddles or minima gives a larger value, which is the one given.", "eV": {"r²SCAN+rVV10": 0.49, "CCSD(T) on a cluster": 0.53, "HSE06-D3(BJ)": 0.51, "rev-vdW-DF2": 0.41, "RPBE": 0.68, "ωB97M-V": 0.5}, "agreement": "The slab's 4 methods with dispersion span 0.10 eV, or 20% of r²SCAN+rVV10's value.", "zero_point_term_to_add_eV": {"r²SCAN+rVV10": 0.01}}, {"quantity": "reverse barrier", "definition": "The energy of the saddle less that of the path's end.", "eV": {"r²SCAN+rVV10": 0.41, "CCSD(T) on a cluster": 0.43, "HSE06-D3(BJ)": 0.38, "rev-vdW-DF2": 0.34, "RPBE": 0.3, "ωB97M-V": 0.44}, "agreement": "The slab's 4 methods with dispersion span 0.10 eV, or 24% of r²SCAN+rVV10's value.", "zero_point_term_to_add_eV": {"r²SCAN+rVV10": -0.07}}, {"quantity": "largest rise", "definition": "Each method's own largest rise from one state to a later one, between the reactants and the products, among the states that it calculated. In r²SCAN+rVV10 it's from the path's start to the products apart.", "eV": {"r²SCAN+rVV10": 0.84, "CCSD(T) on a cluster": 0.79, "HSE06-D3(BJ)": 0.92, "rev-vdW-DF2": 0.69, "RPBE": 0.68, "ωB97M-V": 0.82}, "agreement": "The slab's 4 methods with dispersion span 0.23 eV, or 27% of r²SCAN+rVV10's value."}, {"quantity": "reaction energy", "definition": "The energy of the products apart less that of the surface before the step. It's negative where the step releases energy. The surface after was relaxed from this path's end, and may not be in its lowest form.", "eV": {"r²SCAN+rVV10": 0.78, "CCSD(T) on a cluster": 0.78, "HSE06-D3(BJ)": 0.9, "rev-vdW-DF2": 0.67, "RPBE": -0.26, "ωB97M-V": 0.8}, "agreement": "The slab's 4 methods with dispersion agree on the sign, and span 0.23 eV, or 29% of r²SCAN+rVV10's value. RPBE, without dispersion, has the opposite sign to r²SCAN+rVV10."}, {"quantity": "reaction energy to the lowest product found", "definition": "The same equation's energy, to the lowest product of a separate search over sites and conformers, which a learned potential proposed and DFT relaxed. No path to that product was calculated. This case's series take this value. Its route or site, before it relaxed: at an OH bonded to one Si, with that group's own hydrogen. In it O96 is bonded to Si72 and Si101; Si101 is bonded to H103, H102, O100 and O96.", "eV": {"r²SCAN+rVV10": 0.26, "HSE06-D3(BJ)": 0.39, "rev-vdW-DF2": 0.29, "RPBE": -0.45, "ωB97M-V": 0.28}, "agreement": "The slab's 4 methods with dispersion agree on the sign, and span 0.13 eV, or 50% of r²SCAN+rVV10's value. RPBE, without dispersion, has the opposite sign to r²SCAN+rVV10."}, {"quantity": "reaction energy before anything leaves", "definition": "The energy of the path's end less that of the surface before the step.", "eV": {"r²SCAN+rVV10": 0.03, "CCSD(T) on a cluster": 0.1, "HSE06-D3(BJ)": 0.11, "rev-vdW-DF2": 0.05, "RPBE": 0.37, "ωB97M-V": 0.04}, "agreement": "The slab's 4 methods with dispersion agree on the sign, and span 0.08 eV.", "zero_point_term_to_add_eV": {"r²SCAN+rVV10": 0.1}}, {"quantity": "desorption energy of what leaves", "definition": "The energy of the products apart less that of the path's end. It includes the surface's relaxation afterwards, and no barrier to it was searched for.", "eV": {"r²SCAN+rVV10": 0.75, "CCSD(T) on a cluster": 0.68, "HSE06-D3(BJ)": 0.79, "rev-vdW-DF2": 0.62, "RPBE": -0.63, "ωB97M-V": 0.75}, "agreement": "The slab's 4 methods with dispersion agree on the sign, and span 0.17 eV, or 23% of r²SCAN+rVV10's value. RPBE, without dispersion, has the opposite sign to r²SCAN+rVV10."}], "notes": ["No rate is given, since the barrier or the vibrations that were calculated don't support one."], "states": {"about": "All of these are r²SCAN+rVV10's, unless a key names another method. An atom's number is its place in the cell, and a bonded neighbour is any atom within about 1.3 times the sum of the covalent radii, which at a saddle can be a mere contact. Energies count from the surface before the step, with any arriving gas far away. An imaginary wavenumber is from DFT's curvature along a direction that the optimiser's model gave, so its size is a lower limit. Stiff vibrations are the harmonic ones above 1300 cm⁻¹, of the atoms around the reacting bonds alone. A slab's gap and edges are those of the whole thin slab at its k-points, surface states and underside included, so they aren't the material's own. Where a molecule has no bound empty level, its LUMO is a state of its box. The dipole is the whole cell's, and is positive where its positive end is on top.", "in_order": [{"state": "the surface before the step", "is": "a minimum", "energy_eV": 0.0, "lengths_Å": {"H93–N108": 3.58, "Si101–O92": 3.93, "O92–H93": 0.96, "Si101–N108": 1.69}, "stiff_vibrations_per_cm": [1393, 2119, 2277, 3514, 3773], "bonded_neighbours_Å": {"O92": "H93 0.96, Si71 1.61", "H93": "O92 0.96", "Si101": "H103 1.47, H102 1.50, O100 1.66, N108 1.69", "N108": "H118 1.01, C105 1.49, Si101 1.69"}, "bader_charges_e": {"O92": -1.45, "H93": 0.61, "Si101": 3.06, "N108": -1.59}, "gap_eV": {"r²SCAN+rVV10": 4.5, "HSE06-D3(BJ)": 5.39}, "band_edges_from_the_vacuum_eV": {"r²SCAN+rVV10": {"highest_filled": -6.41, "lowest_empty": -1.91}, "HSE06-D3(BJ)": {"highest_filled": -7.06, "lowest_empty": -1.66}}, "dipole_e_Å": -0.5}, {"state": "the path's start", "is": "a minimum", "energy_eV": -0.06, "lengths_Å": {"H93–N108": 1.77, "Si101–O92": 3.28, "O92–H93": 0.99, "Si101–N108": 1.73}, "stiff_vibrations_per_cm": [1373, 2275, 2287, 3100, 3478], "bonded_neighbours_Å": {"O92": "H93 0.99, Si71 1.60", "H93": "O92 0.99", "Si101": "H103 1.47, H102 1.48, O100 1.64, N108 1.73", "N108": "H118 1.02, C105 1.49, Si101 1.73"}, "bader_charges_e": {"O92": -1.5, "H93": 0.63, "Si101": 3.06, "N108": -1.54}, "gap_eV": {"r²SCAN+rVV10": 5.05, "HSE06-D3(BJ)": 5.96}, "dipole_e_Å": -0.41}, {"state": "the saddle", "is": "a saddle", "energy_eV": 0.44, "lengths_Å": {"H93–N108": 1.07, "Si101–O92": 2.49, "O92–H93": 1.62, "Si101–N108": 1.85}, "angles_deg": {"O92–H93–N108": 136, "Si101–N108–H93": 94, "H93–O92–Si101": 60, "N108–Si101–O92": 69}, "imaginary_wavenumber_per_cm": 116, "stiff_vibrations_per_cm": [1316, 1596, 2308, 2348, 2727, 3418], "bonded_neighbours_Å": {"O92": "Si71 1.57", "H93": "N108 1.07", "Si101": "H103 1.46, H102 1.46, O100 1.66, N108 1.85", "N108": "H118 1.02, H93 1.07, C105 1.53, Si101 1.85"}, "bader_charges_e": {"O92": -1.57, "H93": 0.52, "Si101": 3.02, "N108": -1.4}, "gap_eV": {"r²SCAN+rVV10": 5.17, "HSE06-D3(BJ)": 6.22}, "dipole_e_Å": -0.29}, {"state": "the path's end", "is": "a minimum", "energy_eV": 0.03, "lengths_Å": {"H93–N108": 1.02, "Si101–O92": 1.81, "O92–H93": 2.28, "Si101–N108": 1.94}, "stiff_vibrations_per_cm": [1321, 1602, 2124, 2277, 3408, 3488], "bonded_neighbours_Å": {"O92": "Si71 1.60, Si101 1.81", "H93": "N108 1.02", "Si101": "H103 1.47, H102 1.49, O100 1.78, O92 1.81, N108 1.94", "N108": "H93 1.02, H118 1.02, C105 1.53, Si101 1.94"}, "bader_charges_e": {"O92": -1.66, "H93": 0.4, "Si101": 3.08, "N108": -1.24}, "gap_eV": {"r²SCAN+rVV10": 5.23, "HSE06-D3(BJ)": 6.16}, "dipole_e_Å": -0.45}, {"state": "the surface after the step", "is": "a minimum", "lengths_Å": {"Si101–O92": 1.66}, "stiff_vibrations_per_cm": [2250, 2282], "bonded_neighbours_Å": {"O92": "Si71 1.62, Si101 1.66", "Si101": "H103 1.47, H102 1.48, O92 1.66, O100 1.66"}, "bader_charges_e": {"O92": -1.68, "Si101": 3.1}, "gap_eV": {"r²SCAN+rVV10": 6.1, "HSE06-D3(BJ)": 7.05}, "band_edges_from_the_vacuum_eV": {"r²SCAN+rVV10": {"highest_filled": -7.83, "lowest_empty": -1.73}, "HSE06-D3(BJ)": {"highest_filled": -8.56, "lowest_empty": -1.51}}, "dipole_e_Å": -0.29}, {"state": "the leaving gas", "is": "a molecule of C₄H₁₁N", "lengths_Å": {"H93–N108": 1.02}, "stiff_vibrations_per_cm": [1645, 3461, 3539], "bonded_neighbours_Å": {"H93": "N108 1.02", "N108": "H118 1.02, H93 1.02, C105 1.47"}, "bader_charges_e": {"H93": 0.33, "N108": -1.03}, "homo_lumo_gap_eV": {"r²SCAN+rVV10": 5.49, "HSE06-D3(BJ)": 5.94}}]}, "structures": {"about": "Positions in Å of the reacting groups and the atoms that hold them, with the vacuum along +z. The slab is periodic in its plane, so two bonded atoms may be printed a cell apart. The minima and saddles are r²SCAN+rVV10's.", "the path's start": "Si71 10.37 0.61 14.46; O92 11.30 0.67 15.75; H93 11.88 1.48 15.86; O100 11.37 5.53 16.05; Si101 11.26 3.91 16.26; H102 10.20 3.42 15.36; H103 10.96 3.67 17.68; C104 14.71 4.40 16.27; C105 14.01 3.06 16.49; C106 13.81 2.80 17.97; C107 14.85 1.94 15.87; N108 12.68 3.05 15.81; H109 15.69 4.40 16.76; H110 14.87 4.59 15.21; H111 14.13 5.22 16.68; H112 13.26 1.87 18.14; H113 14.78 2.72 18.47; H114 13.25 3.61 18.45; H115 15.84 1.89 16.32; H116 14.98 2.10 14.80; H117 14.36 0.97 16.01; H118 12.83 3.04 14.80", "the saddle": "Si71 10.37 0.76 14.57; O92 11.21 1.18 15.82; H93 12.56 2.00 15.45; O100 11.50 5.30 15.98; Si101 11.23 3.66 16.05; H102 10.18 3.46 15.05; H103 10.99 3.32 17.45; C104 14.65 4.58 16.27; C105 14.16 3.14 16.31; C106 13.86 2.69 17.73; C107 15.17 2.21 15.65; N108 12.87 3.02 15.49; H109 15.58 4.65 16.83; H110 14.86 4.90 15.24; H111 13.92 5.27 16.70; H112 13.37 1.71 17.74; H113 14.80 2.61 18.28; H114 13.23 3.40 18.26; H115 16.13 2.27 16.17; H116 15.34 2.49 14.61; H117 14.83 1.17 15.68; H118 13.08 3.34 14.55", "the path's end": "Si71 10.33 0.88 14.56; O92 11.19 1.44 15.78; H93 13.15 2.03 14.78; O100 11.79 4.93 15.71; Si101 11.39 3.22 15.99; H102 10.04 3.45 15.39; H103 11.49 3.22 17.45; C104 14.44 4.13 17.03; C105 14.37 2.84 16.22; C106 14.20 1.62 17.11; C107 15.61 2.70 15.35; N108 13.17 2.91 15.28; H109 15.33 4.08 17.67; H110 14.53 5.00 16.38; H111 13.57 4.26 17.67; H112 14.13 0.71 16.52; H113 15.07 1.53 17.77; H114 13.30 1.69 17.73; H115 16.50 2.65 15.97; H116 15.72 3.55 14.67; H117 15.57 1.78 14.76; H118 13.37 3.64 14.60"}, "notes_on_the_results": {"doubts": ["The step draws O100 and O92, which are to hold Si101, from 4.6 to 2.9 Å apart. Its energies include any strain of that, and may be far lower at a closer pair.", "This path's product lies 0.5 eV above the lowest that was found in r²SCAN+rVV10, so the rise to it is this path's alone, and the step's may be far lower."]}, "run_times": ["search for the lowest product with the learned potential PET-MAD and D3(BJ), 2 runs (118 to 134 atoms): 749 to 851 s each on 16 vCPUs (AMD EPYC, Intel Xeon).", "first guesses at the step's saddles with the learned potential PET-MAD and D3(BJ), 2 runs (118 to 134 atoms): 480 to 510 s each on 16 vCPUs (Intel Xeon).", "relaxations with a learned potential, and not DFT, 2 runs (102 to 118 atoms): 13 to 90 s each on one shared H100.", "checks of the proposed structures with the learned potential PET-MAD and D3(BJ), 3 runs (118 to 134 atoms): 110 to 155 s each on 8 vCPUs (AMD EPYC, Intel Xeon).", "r²SCAN+rVV10 relaxation in our DFT code, with the learned potential PET-MAD choosing the steps, 12 runs (101 to 118 atoms): 49 to 107 s each on 16 vCPUs (AMD EPYC).", "r²SCAN+rVV10 single point in our DFT code, with a search for lower electronic states, 15 runs (101 to 118 atoms): 40 to 89 s each on 16 vCPUs (AMD EPYC, Intel Xeon).", "r²SCAN+rVV10 relaxation of a molecule in our DFT code, with the learned potential PET-MAD choosing the steps (33 atoms): 33 s on 16 vCPUs (AMD EPYC).", "r²SCAN+rVV10 single point of a molecule in our DFT code, with a search for lower electronic states (33 atoms): 30 s on 16 vCPUs (AMD EPYC).", "search for the step's paths with the learned potential PET-MAD and D3(BJ) (118 atoms): 2,714 s on 16 vCPUs (Intel Xeon).", "searches for saddles and their ends with a learned potential, and not DFT, 3 runs (118 atoms): 25 to 190 s each on one shared H100.", "turning groups about their bonds, with no energies: 4 s on 4 vCPUs (AMD EPYC).", "r²SCAN+rVV10 search for saddles and their ends in our DFT code, with the learned potential PET-MAD choosing the steps, 2 runs (118 atoms): 626 to 1,102 s each on 16 vCPUs (AMD EPYC).", "r²SCAN+rVV10 relaxation of a molecule in our DFT code, with the learned potential PET-MAD choosing the steps, 2 runs (16 atoms): 30 to 34 s each on 8 vCPUs (AMD EPYC).", "r²SCAN+rVV10 single point of a molecule in our DFT code, with a search for lower electronic states, 2 runs (16 atoms): 40 to 41 s each on 8 vCPUs (AMD EPYC).", "rev-vdW-DF2 single point in our DFT code, with a search for lower electronic states, 2 runs (102 to 118 atoms): 43 to 46 s each on 16 vCPUs (AMD EPYC).", "RPBE single point in our DFT code, with a search for lower electronic states, 2 runs (102 to 118 atoms): 33 to 50 s each on 16 vCPUs (AMD EPYC).", "HSE06-D3(BJ) single point in our DFT code, with a search for lower electronic states, 2 runs (102 to 118 atoms): 17 to 23 s each on one H200.", "ωB97M-V single point in our DFT code, with a search for lower electronic states, 2 runs (102 to 118 atoms): 25 to 26 s each on one H200.", "rev-vdW-DF2 single point of a molecule in our DFT code, with a search for lower electronic states (16 atoms): 28 s on 8 vCPUs (AMD EPYC).", "RPBE single point of a molecule in our DFT code, with a search for lower electronic states (16 atoms): 15 s on 8 vCPUs (AMD EPYC).", "HSE06-D3(BJ) single point of a molecule in our DFT code, with a search for lower electronic states (16 atoms): 35 s on 8 vCPUs (AMD EPYC).", "ωB97M-V single point of a molecule in our DFT code, with a search for lower electronic states (16 atoms): 81 s on 8 vCPUs (AMD EPYC).", "rev-vdW-DF2 single points on 4 structures in our DFT code, with a search for lower electronic states (118 atoms): 231 s on 16 vCPUs (Intel Xeon).", "RPBE single points on 4 structures in our DFT code, with a search for lower electronic states (118 atoms): 154 s on 16 vCPUs (AMD EPYC).", "HSE06-D3(BJ) single points on 4 structures in our DFT code, with a search for lower electronic states (118 atoms): 65 s on one H200.", "ωB97M-V single points on 4 structures in our DFT code, with a search for lower electronic states (118 atoms): 108 s on one H200.", "r²SCAN+rVV10 force constants by finite differences in our DFT code, 5 runs (102 to 118 atoms): 375 to 755 s each on 16 vCPUs (AMD EPYC).", "r²SCAN+rVV10 force constants by finite differences in our DFT code (16 atoms): 98 s on 8 vCPUs (AMD EPYC).", "single points of a molecule or a capped cluster in HSE06-D3(BJ), ωB97M-V, r²SCAN+rVV10, in a triple-zeta basis, in our DFT code, 6 runs (10 to 26 atoms): 8 to 30 s each on 8 vCPUs (AMD EPYC).", "CCSD(T) of a molecule or a capped cluster in a triple-zeta basis, with MP2 in a quadruple-zeta one, in our DFT code, 4 runs (26 atoms): 209 to 277 s each on 16 vCPUs (AMD EPYC).", "CCSD(T) of a molecule or a capped cluster in a triple-zeta basis, with MP2 in a quadruple-zeta one, in our DFT code, 2 runs (10 to 16 atoms): 33 to 43 s each on 8 vCPUs (AMD EPYC)."]}